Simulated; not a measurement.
{"formula": "Hf2MoSn", "space_group": "P4/mmm", "property": "Mössbauer parameters", "of": {"nucleus": "119Sn"}, "method": {"name": "r²SCAN", "program": "dft", "known_error": "In our tests its isomer shifts missed 27 measured ones by 0.12 mm/s on average, and its splittings were typically a quarter off, and too large for tin(II)."}, "notes": ["The parameters are for atoms at rest. Velocities are for the γ ray of 23.87 keV. The splitting has the sign of eQVzz, for the excited level's tabulated quadrupole moment Q of −132 mb (Stone, IAEA, INDC(NDS)-0833, 2021).", "The isomer shift is against CaSnO₃ or SnO₂, from the density at the nucleus by a straight line that is fitted to the measured shifts of 27 sites. How well it ranks similar crystals hasn't been tested.", "Spin–orbit coupling is left out, which can move the gradients at and beside Hf and Sn. In our tests it moved some heavy elements' by next to nothing, and Bi's in Bi₂Se₃ by over half."], "structure": {"cell": {"a": 3.524, "c": 6.371}, "sites": [["Hf", "2g", 0, 0, 0.233], ["Mo", "1c", 0.5, 0.5, 0], ["Sn", "1d", 0.5, 0.5, 0.5]], "relaxed_in": "r²SCAN", "starting_structure": "a calculated one from the Alexandria database"}, "values": {"sites": {"Sn": {"isomer_shift_mm_per_s": 1.61, "quadrupole_splitting_mm_per_s": 0.2, "Vzz_1e21_V_per_m2": -2.41, "asymmetry": 0, "Vzz_axis": "along c (towards a neighbouring Mo)"}}}, "ground_state": {"method": "r²SCAN", "program": "dft", "energy_above_hull_meV_per_atom": 30, "magnetic_order": "none"}, "notes_on_the_results": {"notes": ["By Löwdin's projections, Sn's valence shell holds 1.27 s and 3.05 p electrons, of which the p orbital along the axis of Vzz holds 1.05 electrons, and the two across it 1.00 each on average. These counts move charge from anions to cations, so they compare only between sites with like neighbours, and to about 0.03 electron. In our tests an imbalance of under 0.2 electron followed the gradient poorly. In a few test crystals an s electron was worth about +3.6 mm/s of shift, and a p electron −0.4."]}, "run_times": {"this_property": ["r²SCAN single point with electric field gradients (4 atoms, 12,288 k-points): 20 s on 16 vCPUs (AMD EPYC).", "r²SCAN single point with electric field gradients (4 atoms, 5,054 k-points): 31 s on 4 vCPUs (AMD EPYC).", "r²SCAN single point (4 atoms, 2,700 k-points): 26 s on 4 vCPUs (AMD EPYC).", "Together these used 9.1 vCPU-minutes."]}}